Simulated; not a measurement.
{"formula": "BaGe(PO4)2", "space_group": "C2/m", "property": "point defect", "of": {"defect": "interstitial H"}, "method": {"name": "HSE06 supercell at one k-point, with the atoms held where r²SCAN left them after a search in PBEsol, and corrected for its size", "program": "VASP 6.6.1, with our DFT code for the band gap and the permittivities, and pydefect 0.10.1 for the correction", "known_error": "Hydrogen's levels were 0.09 eV from measured ones on average in eight semiconductors, though in wide gaps it came out deep where a shallow state is also seen."}, "notes": ["Charges from +1 to −1 were calculated, in a supercell of 96 atoms whose images lie 10.6 Å apart. There, at one mean-value k-point, away from Γ, VASP relaxed eleven defect structures with PBEsol, and then, with r²SCAN, the best at each charge that the defect held. A relaxation stops, often at its first step in the second functional, once it is predicted to gain under 4 meV more in the first or 8 meV in the second, and that gain is counted. One that runs out of steps may have up to 50 meV left. The size correction (after Kumagai and Oba) uses a static permittivity of 7.1 to 10.5 by axis.", "Only its likeliest places were calculated, so a lower one may have been missed. Only the nearest neighbours are listed, so longer bonds may be left out.", "The remaining notes are on the crystal's structure and ground state.", "The gap in r²SCAN is typically 20 to 30% too narrow, by our tests."], "caution": "Some of these results are doubtful; see the notes after them.", "values": {"host_band_gap_eV": 6.54, "stable_charges": [1, -1], "transition_levels": [{"charges": "+1/-1", "above_valence_band_eV": 4.66, "below_conduction_band_eV": 1.88}]}, "structure": {"cell": {"a": 7.978, "b": 5.091, "c": 7.735, "beta": 95.07}, "sites": [["Ba", "2a", 0, 0, 0], ["Ge", "2c", 0, 0, 0.5], ["P", "4i", 0.3694, 0, 0.696], ["O", "4i", 0.2291, 0, 0.5493], ["O", "4i", 0.3174, 0, 0.8794], ["O", "8j", 0.0189, 0.253, 0.3244]], "relaxed_in": "r²SCAN", "starting_structure": "a measured one from the Crystallography Open Database"}, "ground_state": {"method": "r²SCAN", "program": "our DFT code", "energy_above_hull_meV_per_atom": 0, "magnetic_order": "none"}, "notes_on_the_results": {"notes": ["VASP then ran HSE06 on three of the defect's structures and on the perfect cell, with the atoms held. Those are the states that were stable in r²SCAN or might become so, and the hybrid hasn't tested any other charge. The valence-band top is the perfect cell's highest level, moved by r²SCAN's step from its k-point to the true top, and the gap of 6.5 eV is HSE06's by our DFT code.", "As the Fermi level rises through the gap, the defect's charge goes from +1 to −1. (+1/−1) lies 4.66 eV above the valence-band top and 1.88 eV below the conduction-band bottom. It takes more than one electron at once (negative U), and there the charge 0 lies 0.38 eV higher.", "Counting from the valence-band top, the study from r²SCAN's energies, in the same gap, has (+1/−1) at 4.58 eV.", "At a charge of +1, it has 2 O at 1.18 to 1.23 Å. At a charge of −1, it has 1 P at 1.46 Å.", "HSE06 often makes so wide a gap too narrow, by a few tenths of an eV or, in the widest, by over 2 eV, so levels may lie further from one edge or both than is given, and one just inside the true gap may be missed."]}, "run_times": {"this_property": ["Our DFT code, r²SCAN single point (12 atoms, 64 k-points): 8 s on 4 vCPUs (AMD EPYC).", "Our DFT code, HSE06 single point with band energies (12 atoms, 36 k-points, bands at 2 k-points): 40 s on 16 vCPUs (AMD EPYC).", "Our DFT code, r²SCAN single point with band energies (12 atoms, 147 k-points, bands at 4 k-points): 11 s on 4 vCPUs (AMD EPYC).", "Our DFT code, r²SCAN DFPT Γ-point phonons, permittivity and Born charges with their ground state (12 atoms, 64 k-points, further k-points of its own for the field's response): 19 s on 16 vCPUs (AMD EPYC).", "pydefect, finite-size charge corrections, 14 runs: 2 to 4 s each on 4 vCPUs, summing to 36 s.", "Its runs, timed or not, include those on the perfect crystal, and the semilocal search for the defect's structures."]}}